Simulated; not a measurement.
{"formula": "LiIO4", "space_group": "P2_1/c", "property": "relaxed structure and formation energy", "method": {"name": "r²SCAN", "program": "our DFT code", "known_error": "On oxides and halides in our tests, it missed measured formation enthalpies by 0.07 eV per atom and volumes by 1% on average. Its competing phases and elements may have used any of our builds. Put on one zero, their energies agreed within 0.13 meV per atom in nine of ten, but about one magnetic run in fifty ended in another state."}, "notes": ["A learned potential took the relaxation's first steps, and DFT finished it. No distortion of lower symmetry was looked for, except any that an order of spins or orbitals brings, so the crystal may be unstable against one.", "The values with spin–orbit coupling rest on a further run, with no atom moved. All the others leave it out. In our tests on six compounds, our DFT code and VASP differed by 0.01 eV per atom on average in the coupling's effect on the formation energy.", "The hull is built from a list of measured and predicted phases of these elements, in the same method. Most of those were relaxed by a learned potential and then loosely by DFT, which in a few left the potential's cell as it was.", "A label such as O1 counts that element's sites, in the structure's order.", "The formation energy is relative to bcc Li, solid I₂ and O₂ molecules.", "The gap in r²SCAN is typically 20 to 30% too narrow, by our tests."], "structure": {"cell": {"a": 5.264, "b": 8.531, "c": 8.355, "beta": 112.83}, "sites": [["Li", "4e", 0.0821, 0.0362, 0.333], ["I", "4e", 0.3523, 0.7048, 0.5702], ["O", "4e", 0.1313, 0.6287, 0.0208], ["O", "4e", 0.2469, 0.5787, 0.3873], ["O", "4e", 0.3032, 0.2339, 0.3724], ["O", "4e", 0.3283, 0.6024, 0.7481]], "relaxed_in": "r²SCAN", "before_relaxation": {"source": "a measured one from the Crystallography Open Database", "space_group": "P2_1/c", "cell": {"a": 5.255, "b": 8.511, "c": 8.4, "beta": 113.12}, "sites": [["Li", "4e", 0.0801, 0.0362, 0.3317], ["I", "4e", 0.3529, 0.7041, 0.5704], ["O", "4e", 0.1345, 0.6291, 0.0213], ["O", "4e", 0.2494, 0.5813, 0.3873], ["O", "4e", 0.302, 0.2358, 0.3698], ["O", "4e", 0.3269, 0.6008, 0.7447]]}}, "values": {"formation_energy_eV_per_atom": -0.687, "energy_above_hull_meV_per_atom": 151, "cohesive_energy_eV_per_atom": 3.05, "band_gap_eV": 2.91, "gap_is_direct": false, "least_direct_gap_eV": 2.99, "density_g_per_cm3": 3.8, "volume_Å3_per_atom": 14.41, "magnetic_order": "none", "formation_energy_with_spin_orbit_eV_per_atom": -0.674, "band_gap_with_spin_orbit_eV": 2.92, "least_direct_gap_with_spin_orbit_eV": 3.0, "dimensions_of_bonding": 3, "is_polar": false, "nearest_neighbours_Å": {"I–O": 1.77, "Li–O": 2.0}, "neighbours": {"Li": "5 O at 2.00 to 2.11 Å [distorted LiO₅ trigonal bipyramid]", "I": "4 O (3 at 1.77 and 1 at 1.78 Å) [IO₄ tetrahedron]", "O1": "1 I at 1.78 Å and 2 Li at 2.05 and 2.11 Å", "O2": "1 I at 1.77 Å and 1 Li at 2.01 Å", "O3": "1 I at 1.77 Å and 1 Li at 2.00 Å", "O4": "1 I at 1.77 Å and 1 Li at 2.07 Å"}, "shortest_distances_of_other_pairs_Å": {"Li–Li": 3.28}, "lowest_mixture_of_other_formulas": [{"formula": "LiIO3", "space_group": "P4_2/n", "share_of_atoms": 0.833, "formation_energy_eV_per_atom": -1.0, "structure_is_from": "the Materials Project"}, {"formula": "O2", "space_group": "C2/m", "share_of_atoms": 0.167, "formation_energy_eV_per_atom": -0.028, "structure_is_from": "the Materials Project"}], "energy_above_that_mixture_meV_per_atom": 151}, "measured": ["Measured at an unlisted temperature: a = 5.255 Å, b = 8.511 Å, c = 8.400 Å and β = 113.12° (Kraft and Jansen, Zeitschrift für anorganische und allgemeine Chemie 621, 484, 1995; COD 1536985). The relaxed volume is 0.1% larger. In the measured cell, the relaxed fractional coordinates put every atom within 0.03 Å of its measured place.", "Measured: volume 14.40 Å³/atom (diffraction)."], "notes_on_the_results": {"notes": ["Through its 5 O, Li shares an edge with 1 Li, and corners with 5 I. Through its 4 O, I shares corners with 5 Li.", "Another structure of this formula, one built by analogy with a form of LiClO₄, in space group Pnma, is level with the crystal, and its volume is about 4% smaller.", "The relaxed crystal is itself among the listed phases, one from the Materials Project, and the Materials Project or the COD lists a sample in its space group.", "No moments survive from a start with parallel spins.", "The band gap is indirect, from the zone-boundary point k = (0.5, 0, 0) to Γ. The least direct gap lies at Γ. Here k is in the reciprocal axes of the conventional cell."]}, "run_times": {"relaxation_and_ground_state": ["The learned potential PET-MAD, first guess at the structure, which DFT may not use (24 atoms): 13 s on 4 vCPUs (Intel Xeon).", "Our DFT code, r²SCAN single point, 2 runs (24 atoms): 8 s (36 k-points, spin-polarised) and 14 s (120 k-points) on 16 vCPUs (AMD EPYC).", "Our DFT code, r²SCAN single point (24 atoms, 20 k-points): 11 s on 4 vCPUs (AMD EPYC).", "Our DFT code, r²SCAN relaxation (24 atoms, 36 k-points, 6 steps): 11 s on 16 vCPUs (AMD EPYC).", "Our DFT code, r²SCAN single point with band energies, 2 runs (24 atoms, 36 k-points): 7 s (bands at 20 k-points) and 12 s (bands at 68 k-points) on 16 vCPUs (AMD EPYC).", "Our DFT code, r²SCAN+SOC single point with band energies (24 atoms, 20 k-points, bands at 14 k-points): 19 s on 16 vCPUs (AMD EPYC).", "Together these used 21 vCPU-minutes."]}}